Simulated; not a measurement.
{"formula": "MgCuAl3", "space_group": "P2_1/m", "property": "electric field gradients and quadrupole couplings", "method": {"name": "r²SCAN", "program": "dft", "known_error": "In our tests on 74 crystals, 83 quadrupole couplings of various elements lay typically 10% from the measured ones, and within 25% four times in five, though small ones can be far off."}, "notes": ["The gradients are for atoms at rest. Vzz is the tensor's principal value of largest size. A coupling is the size of eQVzz/h, for the isotope's tabulated quadrupole moment Q (Stone, IAEA, INDC(NDS)-0833, 2021). A site's number counts its element's sites in the structure's order."], "caution": "Some of these results are doubtful; see the notes after them.", "values": {"sites": {"Mg": {"Vzz_1e21_V_per_m2": 0.38, "asymmetry": 0.97, "isotope": "25Mg", "quadrupole_coupling_size_MHz": 1.81, "highest_NQR_line_MHz": 0.48}, "Cu": {"Vzz_1e21_V_per_m2": 1.67, "asymmetry": 0.98, "isotope": "63Cu", "quadrupole_coupling_size_MHz": 8.86, "highest_NQR_line_MHz": 5.1}, "Al1": {"Vzz_1e21_V_per_m2": -0.93, "asymmetry": 0.38, "isotope": "27Al", "quadrupole_coupling_size_MHz": 3.31, "highest_NQR_line_MHz": 0.967}, "Al2": {"Vzz_1e21_V_per_m2": 0.96, "asymmetry": 0.78, "isotope": "27Al", "quadrupole_coupling_size_MHz": 3.41, "highest_NQR_line_MHz": 0.937}, "Al3": {"Vzz_1e21_V_per_m2": -1.33, "asymmetry": 0.74, "isotope": "27Al", "quadrupole_coupling_size_MHz": 4.72, "highest_NQR_line_MHz": 1.3}}}, "structure": {"cell": {"a": 6.848, "b": 3.057, "c": 8.041, "beta": 108}, "sites": [["Mg", "2e", 0.1532, 0.25, 0.1631], ["Cu", "2e", 0.4916, 0.25, 0.7501], ["Al", "2e", 0.0868, 0.25, 0.6487], ["Al", "2e", 0.6699, 0.25, 0.5051], ["Al", "2e", 0.6791, 0.25, 0.0786]], "relaxed_in": "r²SCAN", "starting_structure": "a calculated one from the Alexandria database"}, "ground_state": {"method": "r²SCAN", "program": "dft", "energy_above_hull_meV_per_atom": 75, "magnetic_order": "none"}, "notes_on_the_results": {"notes": ["By Löwdin's projections, Cu's d orbitals hold 9.72 electrons, and dxy + dx²−y² − (dxz + dyz)/2 − dz² is −0.03, with z along the axis of Vzz. These counts move charge from anions to cations, so they compare only between sites with like neighbours, and to about 0.03 electron. A positive imbalance makes Vzz more positive, but uneven p orbitals, which aren't counted, often outweigh it.", "At Mg, Al1, Al2 and Al3, a coarser mesh of k-points may change the gradient by up to a quarter, or by 0.04 × 10²¹ V/m² where it is small.", "Where the asymmetry is near 1, Vzz's sign and axis say little.", "The remaining notes are on the crystal's structure and ground state.", "Another structure of this formula, one from Alexandria in space group Pnma, lies 34 meV per atom below the crystal."]}, "run_times": {"this_property": ["r²SCAN single point with electric field gradients, 2 runs (10 atoms): 17 s (1,188 k-points) and 38 s (2,520 k-points) on 16 vCPUs (Intel Xeon).", "r²SCAN single point (10 atoms, 540 k-points): 13 s on 16 vCPUs (Intel Xeon).", "Together these used 18 vCPU-minutes."]}}